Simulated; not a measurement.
{"formula": "PtS2", "space_group": "P-3m1", "property": "core-level shift in X-ray photoemission", "of": {"line": "Pt 4f", "reference": "platinum, in space group 225"}, "method": {"name": "r²SCAN without spin–orbit coupling, with a core electron taken out of one atom in a supercell of 54 atoms, and the valence electrons relaxed (ΔSCF). Our own script subtracts the reference crystal's result", "program": "VASP 6.6.1, with our DFT code and pydefect 0.10.1 for a charged supercell's images", "known_error": "In our tests on 31 lines of mostly covalent crystals with a gap and no oxygen or halogen, it missed the measured shifts by 0.3 eV on average, usually too high, and by about 0.9 in diamond, AlN and ZnS, while in ionic oxides most shifts were about 1 eV too high."}, "notes": ["The hole leaves the supercell charged. The screening part includes a correction of +0.14 eV for its periodic images, with the electrons' permittivity of 9.9 to 17.4 that our DFT code gives in r²SCAN.", "Counted from the valence band's top, as the known error's measurements of such crystals are too, a shift tells as much of that top as of the atom's charge. Counted from the Fermi level, as most spectra are, the line would lie higher by up to that top's real distance from the conduction band. The top is r²SCAN's, whose error differs between kinds of state, so a small shift between two crystals with unlike tops may be the functional's.", "A positive shift is a higher binding energy than the reference's. The initial-state part is from the level's depth in the ground state, and the screening part is positive where the hole is screened less well than in the reference. Satellites, vibrations and surfaces are left out.", "The level's depth is from the crystal's own cell, and the screening part from two runs of the supercell with the same settings, with the hole and without. There the hole's atom is a species of its own, and the others may have softer PAW files.", "The reference was calculated at its measured structure."], "caution": "The crystal's structure or ground state is in some doubt; see the notes after the results.", "values": {"binding_energy_from_the_valence_band_top_eV": 73.18, "binding_energy_shift_eV": 2.11, "initial_state_part_eV": 1.08, "screening_part_eV": 1.03, "counted_from": "the valence band's top", "reference_counted_from": "the Fermi level"}, "structure": {"cell": {"a": 3.552, "c": 5.128}, "sites": [["Pt", "1a", 0, 0, 0], ["S", "2d", "1/3", "2/3", 0.2391]], "relaxed_in": "r²SCAN+rVV10", "starting_structure": "a calculated one from the Open Quantum Materials Database"}, "ground_state": {"method": "r²SCAN+rVV10", "program": "our DFT code", "energy_above_hull_meV_per_atom": 0, "magnetic_order": "none"}, "notes_on_the_results": {"notes": ["The remaining notes are on the crystal's structure and ground state.", "The crystal's relaxation began in space group C2/m with 3 atoms in the primitive cell, and ended within 0.03 Å of the higher symmetry of space group P-3m1.", "At its size, the gap in r²SCAN+rVV10 is typically 20 to 40% too narrow, by our tests, and can be under half the real one."]}, "run_times": {"this_property": ["Our DFT code, r²SCAN DFPT permittivity and Born charges with their ground state (3 atoms, 700 k-points, further k-points of its own for the field's response): 25 s on 4 vCPUs (AMD EPYC).", "pydefect, image-charge correction: 2 s on 4 vCPUs (AMD EPYC).", "Its runs, timed or not, include those on its reference."]}}